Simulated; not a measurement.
{"formula": "Si3N4", "space_group": "Fd-3m", "property": "lattice thermal conductivity", "of": {"temperature_K": 300}, "method": {"name": "the phonons' Boltzmann equation with three-phonon, four-phonon and isotope scattering, and wave-like tunnelling between branches, on forces from r²SCAN", "program": "The DFT code, phono3py 4.13 and FourPhonon 1.3, with our own scripts for the force constants", "known_error": "In our test of r²SCAN near 300 K on 44 crystals that are bonded in three dimensions, it lay typically 13% above single crystals' measured values and 50% above polycrystals', and one in ten was off by a factor of 2."}, "notes": ["The conductivity is a mean over directions, for the perfect lattice as it is at 0 K, whether or not that survives to this temperature.", "The force constants were fitted to the forces in 44 randomly displaced supercells, with Born charges found by perturbation theory with r²SCAN.", "The strongest bonds set the cubic forces' share, which says little of a loosely held atom.", "The carriers' medians are weighted by the heat that each mode carries, and that of the free path needn't be the product of the other two. These medians follow whichever modes still carry the heat, so more scattering can raise them.", "Branches are counted from the lowest at each wavevector.", "The phonons' mesh has 729 wavevectors, and a listed mode's share of the heat is that of all its equivalent wavevectors together. The modes nearest Γ also stand for the longer waves that the mesh misses, so their shares, and those of the lowest frequencies, depend on the mesh.", "Tunnelling between branches is in the conductivity, and is left out of the shares of the heat and of the medians.", "The grains' walls are taken to scatter every phonon.", "An element's sites are numbered in the order in which the structure lists them.", "Wavevectors q are in the reciprocal axes of the conventional cell.", "The remaining notes are on the crystal's structure and ground state.", "The gap in r²SCAN is typically 20 to 30% too narrow, by our tests."], "values": {"conductivity_W_per_m_K": 120, "isotopically_pure_conductivity_W_per_m_K": 120, "conductivity_in_100_nm_grains_W_per_m_K": 41, "frequency_below_which_heat_is_carried_in_100_nm_grains_cm-1": {"50%": 271, "90%": 543}, "percent_of_heat_by_the_lowest_three_branches_in_100_nm_grains": 62, "lattice_thermal_diffusivity_mm2_per_s": 45, "isochoric_heat_capacity_MJ_per_m3_K": 2.64, "heat_carriers": {"median_free_path_nm": 240, "median_speed_km_per_s": 8.2, "median_lifetime_ps": 28, "percent_of_heat_capacity_that_carries_half_the_heat": 1.0}, "frequency_below_which_heat_is_carried_cm-1": {"50%": 178, "90%": 414}, "percent_of_heat_by_frequency_cm-1": {"0 to 100": 20, "100 to 200": 40, "200 to 300": 21, "300 to 400": 8, "400 to 500": 6, "500 to 600": 4, "over 600": 2}, "percent_of_heat_by_branch": {"1": 23, "2": 33, "3": 26, "4": 1, "5": 0, "6": 4, "7 to 42": 12}, "modes_that_carry_the_most_heat": [{"branch": 3, "at": "q = (1/9, 1/9, 1/9)", "equivalent_wavevectors": 8, "frequency_cm-1": 116, "speed_km_per_s": 14, "lifetime_ps": 88, "percent_of_heat": 10.0}, {"branch": 2, "at": "q = (2/9, 0, 0)", "equivalent_wavevectors": 6, "frequency_cm-1": 89, "speed_km_per_s": 9.1, "lifetime_ps": 140, "percent_of_heat": 5.0}, {"branch": 1, "at": "q = (2/9, 0, 0)", "equivalent_wavevectors": 6, "frequency_cm-1": 89, "speed_km_per_s": 9.1, "lifetime_ps": 140, "percent_of_heat": 5.0}, {"branch": 1, "at": "q = (1/9, 1/9, 1/9)", "equivalent_wavevectors": 8, "frequency_cm-1": 63, "speed_km_per_s": 7.5, "lifetime_ps": 120, "percent_of_heat": 4.2}, {"branch": 2, "at": "q = (1/9, 1/9, 1/9)", "equivalent_wavevectors": 8, "frequency_cm-1": 63, "speed_km_per_s": 7.5, "lifetime_ps": 120, "percent_of_heat": 4.2}, {"branch": 2, "at": "q = (2/9, 2/9, 0)", "equivalent_wavevectors": 12, "frequency_cm-1": 126, "speed_km_per_s": 9.1, "lifetime_ps": 74, "percent_of_heat": 4.2}, {"branch": 2, "at": "q = (1/3, 1/9, 1/9)", "equivalent_wavevectors": 24, "frequency_cm-1": 138, "speed_km_per_s": 8.2, "lifetime_ps": 48, "percent_of_heat": 4.0}, {"branch": 3, "at": "q = (1/3, 1/9, 1/9)", "equivalent_wavevectors": 24, "frequency_cm-1": 204, "speed_km_per_s": 13, "lifetime_ps": 17, "percent_of_heat": 3.2}], "heat_capacity_weighted_anharmonic_linewidth_percent_of_frequency": 0.3, "cubic_forces_at_classical_thermal_displacements_percent_of_harmonic": 9, "four_phonon_percent_of_heat_carrying_phonons_scattering": 1, "tunnelling_percent_of_conductivity": 1}, "measured": ["Measured on Si3N4 (phase not stated): thermal conductivity 20 W/(m K) (293 K).", "Measured on Si3N4 (phase not stated): thermal conductivity 20 W/(m K) (ceramic, 293 K, 97% dense).", "Measured on Si3N4 (P63/m): thermal conductivity 29 W/(m K) (ceramic, hot-pressed sintered body)."], "structure": {"origin_choice": 2, "cell": {"a": 7.73}, "sites": [["Si", "8a", 0.125, 0.125, 0.125], ["Si", "16d", 0.5, 0.5, 0.5], ["N", "32e", 0.2574, 0.2574, 0.2574]], "relaxed_in": "r²SCAN", "starting_structure": "a calculated one from the Open Quantum Materials Database"}, "ground_state": {"method": "r²SCAN", "program": "dft", "energy_above_hull_meV_per_atom": 161, "magnetic_order": "none"}, "notes_on_the_results": {"notes": ["The conductivity would be 2% higher without four-phonon scattering, and 1% lower in the relaxation-time approximation.", "Our own correction for the longest sound waves, which phono3py's mesh samples poorly, gives 15% of the conductivity.", "Tunnelling isn't calculated again for the mean values without four-phonon scattering, with one isotope of each element and in grains, but is held at 1.6 W/(m K).", "By the fitted force constants, the lowest optical mode at Γ is 319 cm⁻¹, with 92% of its kinetic energy on Si (92% on Si2); and the lowest mode of the waves that double the cell, at L, is 232 cm⁻¹, moving the atoms mostly across the wavevector, with 65% of its kinetic energy on Si (55% on Si2 and 10% on Si1) and 35% on N.", "A separate calculation of its harmonic spectrum, by frozen waves, found no imaginary mode at its own wavevectors.", "The remaining notes are on the crystal's structure and ground state.", "The crystal lies 161 meV per atom above another structure of this formula, a measured one (COD 2102550) in space group P6_3/m."]}, "run_times": {"this_property": ["Drawing of randomly displaced supercells: 1 s on 4 vCPUs (AMD EPYC).", "r²SCAN single point, 30 runs: from 4 s (70 atoms, 2×2×2 k-mesh) to 11 s (56 atoms, 12 k-points) on 16 vCPUs (AMD EPYC), summing to 3.8 min.", "r²SCAN single point, 18 runs: from 7 s (42 atoms, 9 k-points) to 14 s (70 atoms, 6 k-points) on 4 vCPUs (AMD EPYC), summing to 3.3 min.", "r²SCAN DFPT permittivity and Born charges with their ground state (14 atoms, 5×5×5 k-mesh, further k-points of its own for the field's response): 9 s on 4 vCPUs (AMD EPYC).", "phono3py and FourPhonon, phonon Boltzmann transport with three-phonon scattering and randomly sampled four-phonon processes, after a fit of force constants to given forces (14 atoms, 729 three-phonon q-points): 96 s on 16 vCPUs (AMD EPYC).", "Together these used 1.7 vCPU-hours."]}}